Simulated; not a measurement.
{"formula": "Rb4RuO4", "space_group": "I4/m", "property": "altermagnetism and spin splitting", "method": {"name": "r²SCAN", "program": "dft", "known_error": "Its classing of a given order agreed with a second analysis for all 137 antiferromagnets in our tests, so it is as sure as the calculated order and structure."}, "notes": ["These values belong to the calculated collinear order, which may well not be the real one, and another order would have others.", "The remaining notes are on the crystal's structure and ground state.", "r²SCAN can choose the wrong magnetic order, or give one to a crystal that really has none."], "caution": "The crystal's structure or ground state is in some doubt; see the notes after the results.", "values": {"is_altermagnet": false, "largest_spin_moment_within_a_sphere_μB": 1.0}, "structure": {"cell": {"a": 8.136, "c": 5.655}, "sites": [["Rb", "8h", 0.2059, 0.4034, 0], ["Ru", "2a", 0, 0, 0], ["O", "8h", 0.0703, 0.7776, 0]], "relaxed_in": "r²SCAN", "starting_structure": "a calculated one from the Alexandria database"}, "ground_state": {"method": "r²SCAN", "program": "dft", "energy_above_hull_meV_per_atom": 0, "magnetic_order": "antiferromagnetic"}, "notes_on_the_results": {"notes": ["In the calculated order, spins are opposed in all of the Ru–Ru pairs at 5.65 Å and in half at 6.41 Å. The real crystal's pattern can be another.", "It isn't an altermagnet, since a translation takes one spin's atoms to the other's, which makes the two spins' bands the same at every k-point. None of the orders that were searched is one.", "The remaining notes are on the crystal's structure and ground state.", "Without a U, the gap in r²SCAN of a compound with moments on an open d shell can be several times too narrow.", "The ground state leaves out spin–orbit coupling, which is strong on Ru, and can change or remove the moments, and with them the order and any gap."]}}